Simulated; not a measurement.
{"formula": "Eu3Ge2As4", "space_group": "P2_1/c", "property": "Bader charges", "method": {"name": "r²SCAN+rVV10, with Bader's analysis of the density", "program": "our DFT code", "known_error": "In our tests on over 100 crystals, our DFT code's and VASP's mean charges of an element differed by 0.01 e in the median, and by about 0.3 e at most, in perchlorates, where our DFT code's match a calculation with all the electrons."}, "notes": ["Sites are numbered by element in the order of the structure's list, and are given only where an element's atoms differ by 0.05 e or more.", "A Bader charge is not an oxidation state: in a salt it's usually smaller, and in an alloy it also counts how the atoms share the space.", "Our own script averages the atoms' charges, and gives any maximum of the density on a bond between two like atoms of a non-metal or metalloid to those atoms.", "Electrons between the atoms, as in an electride, count as an atom's unless the density has a maximum there.", "The remaining notes are on the crystal's structure and ground state.", "r²SCAN can make the volume of a compound of divalent Eu 5% too small."], "caution": "The crystal's structure or ground state is in some doubt; see the notes after the results.", "values": {"mean_charges_e": {"Eu": 1.4, "Ge": 0.32, "As": -1.2}, "charges_of_unlike_sites_e": {"As1": -1.35, "As2": -1.07, "As3": -1.04, "As4": -1.36}, "mean_basin_volumes_Å3": {"Eu": 20.7, "Ge": 18.8, "As": 32.0}}, "structure": {"cell": {"a": 7.407, "b": 17.905, "c": 7.37, "beta": 111.22}, "sites": [["Eu", "4e", 0.2271, 0.1848, 0.0111], ["Eu", "4e", 0.2519, 0.0621, 0.5086], ["Eu", "4e", 0.2584, 0.5607, 0.4997], ["Ge", "4e", 0.2065, 0.6266, 0.0352], ["Ge", "4e", 0.3154, 0.7413, 0.9228], ["As", "4e", 0.0036, 0.5598, 0.7474], ["As", "4e", 0.0252, 0.687, 0.2288], ["As", "4e", 0.4917, 0.1934, 0.7672], ["As", "4e", 0.4976, 0.0646, 0.2549]], "relaxed_in": "r²SCAN+rVV10", "starting_structure": "a calculated one from the Materials Project"}, "ground_state": {"method": "r²SCAN+rVV10", "program": "our DFT code", "energy_above_hull_meV_per_atom": 0, "magnetic_order": "ferromagnetic", "kind_of_order_is_decided_in_this_method": false}, "notes_on_the_results": {"notes": ["The remaining notes are on the crystal's structure and ground state.", "The magnetic order is undecided, since the lowest states are too close to rank with confidence.", "r²SCAN puts europium's filled 4f states too high, which often closes a gap, and then makes its magnetic order unreliable. In that functional the crystal's electrons nearly fill whole bands, so the real one may well be a semiconductor.", "r²SCAN+rVV10 can choose the wrong magnetic order in a metal."]}, "run_times": {"this_property": ["Our DFT code, r²SCAN+rVV10 single point with Bader charges (36 atoms, 96 k-points, spin-polarised): 14 min on 16 vCPUs (Intel Xeon)."]}}